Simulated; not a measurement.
{"material": "amorphous SiO₂/largely crystalline HfO₂ with an oxide layer of 75% Y and 25% Ge", "family": "dipole layers between amorphous silica and largely crystalline hafnia", "design": {"dopant": "Y", "codopant": "Ge", "share": 25}, "added_cations_1e14_per_cm2": {"Ge": 1.81, "Y": 5.44}, "method": "Learned potentials made this structure. NEP89 quenched the two films, and PET-MAD relaxed them, and then, with every mass set to 25 u, melted the middle of the stack at 5000 K, held it at 3200 K for 4.5 ps, cooled it to 1400 K in 9 ps and then to 100 K, and relaxed it. r²SCAN at 500 eV (PAW, Γ point, dipole correction) then relaxed it for up to 12 steps, towards 0.12 eV/Å. Atoms tagged 0 stayed where the potentials put them, and those tagged 2 moved as one body. The undoped stacks' and crystalline oxides' values were calculated beforehand in the DFT code, with the same PAW files. A threshold shift is the vacuum step of a blank, which is the same stack with a layer of HfO₂, less this stack's.", "check_against_measurements": "This method missed its check: for six elements, differences between mean shifts were 0.32 V off, where 0.25 was allowed and predicting no change gives 0.44. That supports a large change's direction, and not its size. The other quantities are unchecked. No measured shift was compared for Ge. Measured with Y alone, in other stacks: −0.14 V for 0.1 nm of its oxide, and −0.22 V for 0.7 nm (Zheng et al., IEEE Transactions on Electron Devices, 2022).", "limits": "There is no silicon channel, gate metal or fixed charge, and the layer was put at the interface by hand. The potentials have no explicit long-range electrostatics. PET-MAD's energies favour large dipoles more than r²SCAN's do, so it probably exaggerates differences between layers. The slab's free faces can set its gap. The melt's height is fixed by an assumed volume for each oxide, which the added thickness mostly repeats.", "note": "This is one small glass. Its step scatters from glass to glass by 0.6 to 1.2 V, depending on the layer, so only the mean of many is a prediction. A state's shares are as the DFT code divides it among the atoms, and another division would give other shares.", "zero_of_the_shifts": "The blank only adds HfO₂ to HfO₂, which should shift nothing, yet its vacuum step lies 0.26 ± 0.05 V from that of the stack with no layer, for an unknown cause. So the zero of these shifts is unsure by about that much, and those from the blank were mostly more negative than the measured ones.", "threshold_shift_of_all_cells_V": {"mean": -0.322, "standard_error": 0.075, "cells": 128, "mean_from_the_stack_with_no_layer": -0.057}, "r2SCAN": {"vacuum_step_hafnia_less_silica_eV": -1.665, "slab_gap_eV": 4.444, "highest_filled_state_shares": {"O": 0.95, "Si": 0.0, "Hf": 0.04, "Y": 0.01, "Ge": 0.01}, "lowest_empty_state_shares": {"O": 0.4, "Si": 0.0, "Hf": 0.59, "Y": 0.0, "Ge": 0.0}, "threshold_shift_V": 0.917, "largest_force_left_eV_per_angstrom": 0.116, "dopants": {"Ge": {"effective_coordination_number": 3.95, "oxygen_bond_angstrom": 1.759, "share_of_its_oxygens_on_Si": 0.5, "share_of_its_oxygens_on_Hf": 0.12}, "Y": {"effective_coordination_number": 5.09, "oxygen_bond_angstrom": 2.273, "share_of_its_oxygens_on_Si": 0.38, "share_of_its_oxygens_on_Hf": 0.54}}, "Si_O_Si_bridges": 43, "oxygens_on_one_Si": 11, "O_O_bonds": 0}, "structure_from_the_learned_potentials": {"cell_angstrom": [10.5, 10.5, 29.0], "elements": "O Si Si O Si Si O O O O O O O O Si Si O Si O O Si O Si O O O O O O O O O Si Si Si Si O Si O O O O O O O O O Si Si Si O O Si O Si Si Si O O Si O Si O O O O O O O O Si O O O O Hf O Hf Hf O O Hf O O Hf O O O O O O O O O Hf O O O O Hf Hf O Hf Hf Hf O O Hf O Hf O O Hf Hf Hf O Hf O Hf Hf O Hf O O O O O O O O O O O O Hf O O Hf O O Hf Hf O O Y O Y Y Ge O O O Y Y O O O O O O O Y Ge O O", "tags": "001111010100100111101010100001111000001110011111100001000101111000001001212112212111211222221112121212211222212222211212111111122121111222211212111111111111111111111", "positions_angstrom": [[3.792, 8.636, 7.57], [7.759, 6.128, 5.837], [9.147, 1.036, 9.214], [5.725, 8.895, 12.507], [10.478, 8.739, 8.81], [2.165, 9.45, 10.879], [2.529, 9.743, 5.641], [4.157, 5.159, 9.77], [0.84, 8.974, 7.444], [9.673, 7.352, 8.873], [9.82, 1.981, 7.973], [0.315, 0.647, 5.953], [0.967, 8.736, 10.105], [5.934, 2.507, 5.547], [5.158, 8.145, 8.312], [6.004, 1.628, 15.721], [8.529, 0.835, 12.676], [3.201, 1.094, 8.96], [3.965, 1.389, 12.566], [5.305, 6.587, 7.929], [0.491, 2.382, 14.484], [7.894, 6.068, 7.448], [4.973, 5.152, 11.172], [7.062, 10.428, 5.501], [6.79, 3.266, 9.305], [6.581, 5.103, 5.389], [7.075, 1.338, 7.699], [5.059, 8.904, 5.264], [7.426, 7.683, 5.428], [5.219, 8.293, 9.933], [3.18, 8.436, 11.614], [7.586, 0.919, 9.891], [7.643, 4.087, 10.401], [0.003, 4.905, 5.976], [1.467, 10.311, 6.726], [2.9, 5.617, 5.77], [6.392, 8.9, 7.569], [5.436, 4.038, 5.854], [4.366, 3.824, 11.886], [4.718, 6.515, 11.979], [8.297, 3.212, 11.596], [0.161, 3.307, 5.823], [8.515, 2.015, 5.65], [6.572, 5.108, 11.063], [3.132, 10.271, 9.891], [0.068, 2.558, 12.909], [2.963, 2.298, 10.093], [9.37, 2.003, 11.952], [6.25, 1.704, 9.08], [7.073, 1.446, 6.08], [10.377, 5.223, 7.575], [4.625, 1.343, 8.278], [3.629, 8.592, 5.934], [8.796, 4.977, 9.704], [6.535, 8.962, 5.93], [9.963, 1.967, 6.353], [4.356, 5.309, 8.194], [1.882, 1.391, 14.524], [9.2, 5.596, 5.255], [4.082, 2.363, 11.259], [5.445, 1.656, 10.667], [4.752, 8.067, 11.493], [9.472, 9.99, 8.88], [1.372, 5.433, 5.302], [4.016, 4.548, 5.183], [2.956, 5.472, 7.396], [5.168, 4.098, 7.47], [2.117, 0.875, 7.8], [9.998, 1.551, 10.511], [3.246, 7.139, 5.362], [9.157, 5.873, 8.428], [6.152, 0.438, 14.597], [4.21, 7.477, 23.817], [2.24, 3.924, 18.122], [0.713, 10.292, 23.772], [5.935, 0.44, 19.812], [4.138, 9.226, 20.223], [0.712, 3.672, 22.282], [4.213, 8.923, 22.295], [9.698, 3.951, 18.039], [5.964, 5.087, 21.8], [2.327, 5.201, 19.733], [7.691, 6.382, 19.76], [5.815, 6.856, 18.346], [4.212, 3.671, 22.284], [9.615, 1.329, 18.066], [3.463, 9.725, 14.313], [5.964, 10.336, 21.81], [0.711, 5.037, 23.757], [7.71, 10.291, 23.771], [7.714, 5.038, 23.757], [2.462, 5.085, 21.801], [4.208, 4.16, 20.072], [9.333, 9.218, 18.17], [2.351, 0.016, 19.75], [7.71, 2.233, 23.813], [0.698, 6.444, 19.572], [7.71, 7.478, 23.815], [4.569, 1.465, 16.544], [5.961, 6.333, 23.387], [7.624, 7.989, 18.383], [4.21, 2.231, 23.815], [0.712, 8.925, 22.297], [0.699, 2.576, 18.57], [7.936, 2.604, 18.298], [2.463, 2.557, 22.0], [9.462, 7.81, 22.005], [7.712, 8.924, 22.296], [9.461, 10.337, 21.815], [6.066, 4.974, 19.245], [5.961, 7.81, 22.004], [2.461, 10.338, 21.813], [9.461, 6.332, 23.387], [9.46, 1.09, 23.396], [2.462, 6.333, 23.387], [0.669, 9.167, 20.094], [9.421, 5.395, 19.612], [0.712, 2.233, 23.812], [9.478, 10.471, 19.757], [5.961, 1.086, 23.394], [2.452, 9.166, 18.222], [0.59, 7.971, 17.947], [8.165, 5.205, 15.096], [7.31, 1.44, 16.709], [0.664, 3.903, 20.174], [2.216, 1.334, 17.919], [7.824, 1.202, 19.85], [9.461, 2.558, 22.001], [4.216, 10.289, 23.769], [7.437, 8.586, 16.289], [4.213, 5.037, 23.757], [9.319, 6.723, 17.849], [1.272, 6.578, 16.63], [0.71, 1.234, 20.065], [4.374, 8.27, 18.457], [9.463, 5.085, 21.799], [5.96, 2.558, 22.001], [7.71, 3.672, 22.282], [2.462, 7.811, 22.005], [3.255, 6.58, 18.656], [4.007, 2.64, 18.175], [2.462, 1.088, 23.395], [7.783, 9.132, 20.166], [0.712, 7.478, 23.816], [2.526, 10.242, 16.241], [4.707, 4.426, 17.537], [6.505, 0.503, 12.346], [3.451, 5.9, 16.538], [2.713, 0.406, 13.311], [7.801, 3.904, 20.013], [9.921, 1.542, 15.303], [5.974, 9.586, 18.347], [9.044, 10.361, 16.219], [10.006, 5.224, 16.161], [5.945, 2.404, 18.823], [0.572, 9.321, 16.332], [7.177, 4.45, 17.488], [4.073, 8.228, 16.432], [4.017, 1.244, 19.765], [5.44, 6.041, 15.366], [1.587, 10.399, 12.081], [5.699, 8.479, 14.992], [6.624, 4.765, 15.746], [6.071, 3.164, 15.13], [0.835, 3.788, 15.196]]}, "structure_after_r2SCAN": {"cell_angstrom": [10.5, 10.5, 29.0], "elements": "O Si Si O Si Si O O O O O O O O Si Si O Si O O Si O Si O O O O O O O O O Si Si Si Si O Si O O O O O O O O O Si Si Si O O Si O Si Si Si O O Si O Si O O O O O O O O Si O O O O Hf O Hf Hf O O Hf O O Hf O O O O O O O O O Hf O O O O Hf Hf O Hf Hf Hf O O Hf O Hf O O Hf Hf Hf O Hf O Hf Hf O Hf O O O O O O O O O O O O Hf O O Hf O O Hf Hf O O Y O Y Y Ge O O O Y Y O O O O O O O Y Ge O O", "tags": "001111010100100111101010100001111000001110011111100001000101111000001001212112212111211222221112121212211222212222211212111111122121111222211212111111111111111111111", "positions_angstrom": [[3.792, 8.636, 7.57], [7.759, 6.128, 5.837], [9.043, 1.019, 9.154], [5.516, 8.94, 12.487], [10.41, 8.767, 8.766], [2.073, 9.507, 10.85], [2.529, 9.743, 5.641], [4.131, 5.153, 9.76], [0.84, 8.974, 7.444], [9.655, 7.358, 8.863], [9.82, 1.981, 7.973], [0.315, 0.647, 5.953], [0.855, 8.842, 10.078], [5.934, 2.507, 5.547], [5.158, 8.145, 8.312], [5.574, 1.709, 15.515], [8.405, 0.818, 12.688], [3.19, 1.117, 8.955], [3.833, 1.447, 12.499], [5.305, 6.587, 7.929], [0.288, 2.456, 14.427], [7.894, 6.068, 7.448], [4.915, 5.174, 11.177], [7.062, 10.428, 5.501], [6.799, 3.281, 9.25], [6.581, 5.103, 5.389], [7.075, 1.338, 7.699], [5.059, 8.904, 5.264], [7.426, 7.683, 5.428], [5.167, 8.313, 9.925], [3.034, 8.412, 11.54], [7.481, 0.888, 9.887], [7.592, 4.107, 10.38], [0.003, 4.905, 5.976], [1.467, 10.311, 6.726], [2.9, 5.617, 5.77], [6.392, 8.9, 7.569], [5.436, 4.038, 5.854], [4.261, 3.882, 11.905], [4.63, 6.545, 11.953], [8.183, 3.183, 11.564], [0.161, 3.307, 5.823], [8.515, 2.015, 5.65], [6.51, 5.107, 11.058], [3.109, 10.314, 9.913], [-0.078, 2.569, 12.839], [2.92, 2.358, 10.028], [9.237, 1.964, 11.912], [6.204, 1.733, 9.059], [7.073, 1.446, 6.08], [10.377, 5.223, 7.575], [4.625, 1.343, 8.278], [3.629, 8.592, 5.934], [8.769, 5.001, 9.719], [6.535, 8.962, 5.93], [9.963, 1.967, 6.353], [4.356, 5.309, 8.194], [1.705, 1.523, 14.446], [9.2, 5.596, 5.255], [4.004, 2.442, 11.226], [5.386, 1.774, 10.651], [4.615, 8.084, 11.448], [9.352, 9.979, 8.767], [1.372, 5.433, 5.302], [4.016, 4.548, 5.183], [2.956, 5.472, 7.396], [5.168, 4.098, 7.47], [2.117, 0.875, 7.8], [9.869, 1.488, 10.485], [3.246, 7.139, 5.362], [9.157, 5.873, 8.428], [5.839, 0.53, 14.413], [3.665, 7.561, 23.622], [1.738, 3.942, 17.939], [0.167, 10.375, 23.577], [5.414, 0.479, 19.61], [3.606, 9.281, 20.031], [0.167, 3.756, 22.087], [3.667, 9.007, 22.1], [9.187, 4.0, 17.833], [5.419, 5.17, 21.606], [1.811, 5.223, 19.534], [7.193, 6.462, 19.568], [5.3, 6.912, 18.182], [3.666, 3.755, 22.09], [9.089, 1.377, 17.899], [3.19, 9.794, 14.243], [5.419, 10.42, 21.616], [0.166, 5.121, 23.562], [7.164, 10.375, 23.577], [7.169, 5.122, 23.562], [1.917, 5.169, 21.606], [3.686, 4.216, 19.894], [8.815, 9.284, 17.984], [1.833, 0.069, 19.555], [7.164, 2.317, 23.618], [0.182, 6.485, 19.374], [7.164, 7.562, 23.621], [4.146, 1.516, 16.326], [5.416, 6.417, 23.192], [7.106, 8.058, 18.187], [3.665, 2.315, 23.62], [0.167, 9.009, 22.103], [0.19, 2.615, 18.351], [7.421, 2.664, 18.134], [1.917, 2.64, 21.805], [8.917, 7.894, 21.811], [7.166, 9.008, 22.101], [8.915, 10.421, 21.621], [5.528, 5.041, 19.055], [5.416, 7.894, 21.809], [1.916, 10.422, 21.618], [8.916, 6.416, 23.192], [8.915, 1.174, 23.201], [1.916, 6.417, 23.192], [0.13, 9.231, 19.914], [8.897, 5.448, 19.41], [0.166, 2.317, 23.617], [8.95, 10.542, 19.566], [5.416, 1.17, 23.199], [1.913, 9.182, 18.052], [0.057, 8.006, 17.783], [7.698, 5.245, 14.932], [6.882, 1.557, 16.503], [0.128, 3.95, 19.97], [1.715, 1.342, 17.709], [7.3, 1.27, 19.679], [8.916, 2.642, 21.807], [3.67, 10.373, 23.574], [6.966, 8.663, 16.125], [3.668, 5.121, 23.563], [8.804, 6.77, 17.647], [0.776, 6.624, 16.485], [0.2, 1.294, 19.859], [3.84, 8.294, 18.268], [8.917, 5.169, 21.605], [5.415, 2.642, 21.806], [7.165, 3.756, 22.088], [1.917, 7.895, 21.81], [2.757, 6.594, 18.482], [3.515, 2.654, 17.94], [1.916, 1.172, 23.2], [7.223, 9.223, 19.963], [0.166, 7.561, 23.621], [1.995, 10.223, 16.074], [4.193, 4.458, 17.356], [6.392, 0.493, 12.242], [2.931, 5.904, 16.322], [2.551, 0.539, 13.251], [7.262, 3.982, 19.825], [9.766, 1.579, 15.272], [5.424, 9.64, 18.129], [8.598, 10.449, 16.023], [9.547, 5.284, 15.967], [5.428, 2.425, 18.618], [0.053, 9.312, 16.135], [6.652, 4.512, 17.318], [3.531, 8.224, 16.269], [3.492, 1.294, 19.564], [4.964, 6.098, 15.223], [1.468, 10.47, 12.018], [5.218, 8.543, 14.864], [6.148, 4.825, 15.568], [5.612, 3.239, 14.922], [0.533, 3.903, 15.093]]}, "run_times": ["melt and quench of 2 cells with the learned potential PET-MAD, 64 runs (165 atoms): 2,286 to 6,324 s each on 4 vCPUs (AMD EPYC, Intel Xeon).", "r²SCAN relaxation, 128 runs (165 atoms): 93 to 1,275 s each on 16 vCPUs (AMD EPYC, Intel Xeon).", "HSE06 single point, 4 runs (165 atoms): 415 to 929 s each on 16 vCPUs (AMD EPYC, Intel Xeon)."]}